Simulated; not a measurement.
{"formula": "CaAl2Te4", "space_group": "P4/nbm", "property": "point defect", "of": {"defect": "Tm on Ca's site"}, "method": {"name": "r²SCAN+rVV10 supercell at one k-point, searched from several starting structures in PBEsol, corrected for its size, and set against HSE06's band edges, with the 4f electrons of Tm held in the core, as many as Tm³⁺ has", "program": "VASP 6.6.1, with our DFT code for the band edges and the permittivity, and pydefect 0.10.1 for the correction", "known_error": "This sort of defect wasn't checked systematically, but donors' levels deeper than 0.1 eV were 0.4 eV from measured ones on average, and anion vacancies' 0.6 eV; any level at which the 4f shell of Tm gains or loses an electron is missing, and so is any charge that needs one; formation energies were 0.5 eV off for Schottky and Frenkel pairs, nearly all in halides, and a like calculation of neutral oxygen vacancies was 0.8 eV off."}, "notes": ["Charges from +1 to −1 were calculated, in a supercell of 56 atoms whose images lie 13.2 Å apart. There, at one mean-value k-point, away from Γ, VASP relaxed eleven defect structures with PBEsol, and then, with r²SCAN+rVV10, the best at each charge that the defect held. A relaxation stops, often at its first step in the second functional, once it is predicted to gain under 4 meV more in the first or 8 meV in the second, and that gain is counted. One that runs out of steps may have up to 50 meV left. The size correction (after Kumagai and Oba) uses a static permittivity of 12.2 to 12.9 by axis.", "Only the nearest neighbours are listed, so longer bonds may be left out.", "The remaining notes are on the crystal's structure and ground state.", "The gap in r²SCAN+rVV10 is typically 20 to 30% too narrow, by our tests.", "With spin–orbit coupling a gap in r²SCAN+rVV10 is usually too narrow, so it needn't be nearer the real one than the gap without."], "caution": "Some of these results are doubtful; see the notes after them.", "values": {"host_band_gap_eV": 1.98, "stable_charges": [1, 0], "further_charges_may_be_stable": true, "transition_levels": [{"charges": "+1/0", "above_valence_band_eV": 1.95, "below_conduction_band_eV": 0.03, "kind": "shallow donor"}], "formation_energy_with_fermi_level_at_valence_band_top_eV": {"+1": -0.47, "0": 1.48}, "formation_energy_with_fermi_level_in_mid_gap_eV": 0.52, "growth_for_these_energies": {"favours_the_defect": "most", "chemical_potentials_from_elements_at_0_K_eV": {"Tm": -2.97, "Ca": -3.11}, "in_equilibrium_with": ["the phases into which the crystal would decompose, in its place", "solid Al₂Te₃ from the Materials Project", "solid CaTe from the Materials Project", "solid Al₇Te₁₀ from the Materials Project", "solid Tm₂Te₃ from the Materials Project"]}}, "structure": {"origin_choice": 2, "cell": {"a": 8.08, "c": 6.703}, "sites": [["Ca", "2a", 0.25, 0.25, 0], ["Al", "2c", 0.75, 0.25, 0], ["Al", "2d", 0.75, 0.25, 0.5], ["Te", "8m", 0.0725, 0.9275, 0.2474]], "relaxed_in": "r²SCAN+rVV10", "starting_structure": "a calculated one, made by putting other elements into a structure from the Materials Project or the Crystallography Open Database and relaxing it with the learned potential PET-OMat"}, "ground_state": {"method": "r²SCAN+rVV10", "program": "our DFT code", "energy_above_hull_meV_per_atom": 7, "magnetic_order": "none"}, "notes_on_the_results": {"notes": ["Aligned by the mean electrostatic potential, HSE06's valence-band top lies 0.25 eV below r²SCAN+rVV10's, and its conduction-band bottom 0.05 eV above r²SCAN+rVV10's, whose gap is 1.69 eV with the supercell's settings. These values leave out spin–orbit coupling, which narrows the ground state's gap by 0.12 eV. Unless it is said below, a deep level stays put while those edges move, so its depth changes by that edge's shift.", "The level (+1/0) is shallow: no deeper state of its electron was found by a search that began in PBEsol, and a hydrogen-like model with a calculated band mass of 0.28 free-electron masses binds it by roughly 0.025 eV.", "At a charge of +1, it has 8 Te at 3.30 Å and 4 Al at 4.04 Å, where Ca had 8 Te at 3.41 Å and 4 Al at 4.04 Å.", "The competing phases have Tm only as trivalent, so a real phase with another valence could raise the defect's least cost. These energies put the crystal 7 meV per atom above its competing phases of other formulas, which is within the functional's error, so it is taken as level with them, which narrows the chemical potentials' range or fixes them.", "The 4f electrons of Tm are held in the core, so any band edge, level or trapping that they would bring is left out. At a charge of −1 the extra electrons spread widely from each of the search's usual starting structures that settled in PBEsol, whose conduction band lies too low. So four distorted starting structures were relaxed again at a k-point where that band lies 0.14 eV higher. None gave a settled structure with those electrons localised in the gap. A DX centre isn't ruled out.", "With the Fermi level at the valence-band top, the formation energy is 4.18 eV at a charge of −1. By these runs that charge is never stable, and in a larger cell the defect may not keep it.", "With the Fermi level less than 0.47 eV above the valence-band top its energy is below zero, so it would form until it had pushed the Fermi level back."]}, "run_times": {"this_property": ["Our DFT code, r²SCAN single point, 2 runs (14 atoms): 10 s (24 k-points) and 15 s (96 k-points) on 4 vCPUs (AMD EPYC).", "Our DFT code, r²SCAN single point with band energies (14 atoms, 24 k-points, bands at 53 k-points): 12 s on 16 vCPUs (AMD EPYC).", "Our DFT code, r²SCAN single point with band energies (14 atoms, 24 k-points, bands at 28 k-points): 20 s on 4 vCPUs (AMD EPYC).", "Our DFT code, HSE06 single point with band energies (14 atoms, 36 k-points, bands at 1 k-point): 53 s on 16 vCPUs (AMD EPYC).", "Our DFT code, r²SCAN single point with band energies (14 atoms, 54 k-points, bands at 4 k-points): 14 s on 4 vCPUs (Intel Xeon).", "Our DFT code, r²SCAN DFPT Γ-point phonons, permittivity and Born charges with their ground state (14 atoms, 36 k-points, further k-points of its own for the field's response): 1.8 min on 16 vCPUs (Intel Xeon).", "pydefect, finite-size charge corrections, 13 runs: 2 to 4 s each on 4 vCPUs, summing to 38 s.", "Its runs, timed or not, include those on the perfect crystal, and any on an element, but not those behind its hull of competing phases."]}}